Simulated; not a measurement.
{"formula": "SmPd2As2", "space_group": "I4/mmm", "property": "Bader charges", "method": {"name": "r²SCAN, with Bader's analysis of the density", "program": "our DFT code", "known_error": "In our tests on ten compounds of lanthanides with 4f in the core, our DFT code's charge on the lanthanide was 0.03 to 0.08 e higher than VASP's, and no other element's differed by more."}, "notes": ["A Bader charge is not an oxidation state: in a salt it's usually smaller, and in an alloy it also counts how the atoms share the space.", "Our own script averages the atoms' charges, and gives any maximum of the density on a bond between two like atoms of a non-metal or metalloid to those atoms.", "Electrons between the atoms, as in an electride, count as an atom's unless the density has a maximum there.", "The remaining notes are on the crystal's structure and ground state.", "A real form can lie above another if it is made at high pressure or temperature. DFT can also misrank two forms, as r²SCAN puts rutile above anatase, and hcp Co above bcc.", "Sm is calculated as trivalent, with its 4f electrons held in the core, so their moment and levels are left out. Its PAW file is pslibrary's, regenerated with an added f projector that was set by agreement with VASP."], "caution": "The crystal's structure or ground state is in some doubt; see the notes after the results.", "values": {"mean_charges_e": {"Sm": 1.66, "Pd": -0.35, "As": -0.48}, "mean_basin_volumes_Å3": {"Sm": 19.0, "Pd": 18.0, "As": 19.4}}, "structure": {"cell": {"a": 4.232, "c": 10.478}, "sites": [["Sm", "2a", 0, 0, 0], ["Pd", "4d", 0, 0.5, 0.25], ["As", "4e", 0, 0, 0.3823]], "relaxed_in": "r²SCAN", "starting_structure": "a calculated one from the Materials Project"}, "ground_state": {"method": "r²SCAN", "program": "our DFT code", "energy_above_hull_meV_per_atom": 57, "magnetic_order_without_4f_moments": "none"}, "notes_on_the_results": {"notes": ["The remaining notes are on the crystal's structure and ground state.", "Another structure of this formula, one built by analogy with a form of SmNi₂As₂, in space group P4/nmm, lies 9 meV per atom below the crystal."]}, "run_times": {"this_property": ["Our DFT code, r²SCAN single point with Bader charges (5 atoms, 972 k-points): 16 s on 4 vCPUs (AMD EPYC)."]}}